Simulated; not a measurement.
{"formula": "Cs4OsO4", "space_group": "I4/m", "property": "refractive index and optical absorption", "method": {"name": "r²SCAN by independent particles, moved to HSE06's gap, without excitons, local fields, phonons or spin–orbit coupling", "program": "dft", "known_error": "We have no test on magnets, and in our tests on 54 other crystals with direct gaps over 1.2 eV, it missed the refractive index measured below the gap by 3% on average."}, "notes": ["Spin–orbit coupling, which is left out, may change the gap and this spectrum.", "The onsets share the error of HSE06's gap. In our one test on a magnet of a 4d or 5d metal HSE06's gap was about 2 eV wider than the measured one, and in 44 magnetic insulators of 3d metals it missed by 0.7 eV on average.", "The remaining notes are on the crystal's structure and ground state.", "With spin–orbit coupling a gap in r²SCAN is usually too narrow, so it needn't be nearer the real one than the gap without.", "The magnetic orders were compared without spin–orbit coupling, which is strong on Os, and can change which is lowest.", "r²SCAN can choose the wrong magnetic order, or give one to a crystal that really has none."], "caution": "Some of these results are doubtful; see the notes after them.", "values": {"refractive_index_at_long_wavelengths": 1.94, "electronic_permittivity": 3.77, "refractive_index_at_589_nm": 2.02, "refractive_index_at_589_nm_by_polarisation": {"across c": 2.06, "along c": 1.93}, "birefringence_at_long_wavelengths": 0.13, "birefringence_at_589_nm": 0.129, "abbe_number": null, "onset_of_direct_absorption_at_1_per_μm_eV": 2.86, "onset_above_band_gap_eV": 0.62, "onset_of_direct_absorption_at_10_per_μm_eV": 2.91, "direct_absorption_at_589_nm_per_μm": 0, "efficiency_of_an_ideal_solar_cell_0.5_μm_thick_by_direct_absorption_percent": 2.4}, "structure": {"cell": {"a": 8.636, "c": 5.962}, "sites": [["Cs", "8h", 0.2047, 0.3941, 0], ["Os", "2a", 0, 0, 0], ["O", "8h", 0.0659, 0.7901, 0]], "relaxed_in": "r²SCAN", "starting_structure": "a calculated one from the Open Quantum Materials Database"}, "ground_state": {"method": "r²SCAN", "program": "dft", "energy_above_hull_meV_per_atom": 0, "magnetic_order": "antiferromagnetic"}, "notes_on_the_results": {"notes": ["Every transition is moved up by 1.19 eV, which makes the least direct gap 2.25 eV, as in HSE06. That is also its band gap, to within 0.02 eV.", "The transition across r²SCAN's least direct gap is forbidden or nearly so: its Kane energy 2|p|²/m is under 0.01 eV. The first transition at that point whose mean Kane energy is 1 eV or more lies 2.81 eV higher.", "Direct absorption that is under 1 per μm, but can still matter in a thick piece, begins at the least direct gap of 2.25 eV.", "The polarisations' onsets lie close together: their spread, from where one reaches 1 per μm to where all do, is 0.07 eV.", "Up to 9 eV, the mean ε₂, smoothed by 0.1 eV, has peaks of 0.74 at 2.9 eV, 3.6 at 4.6 eV, 7.3 at 5.1 eV and 4.3 at 5.9 eV.", "The mean index rises by 0.0746 from 656 to 486 nm, for an Abbe number of 13.6, which doesn't count, since the crystal absorbs at or near those wavelengths.", "Sunlight (AM1.5G) offers 10.0 mA/cm² above the band gap of 2.24 eV, of which a film 500 nm thick on a mirror, with no reflection at its front, absorbs 1.4. With only the radiative loss of a perfect absorber with that gap, a film's efficiency would be 2.4%. That is as uncertain as the absorption near the edge.", "The shift exceeds the gap that it corrects, so the strength of the absorption near the edge is uncertain. Where that absorption is strong, the index is uncertain too, even at long wavelengths. In a magnet one shift for all transitions is crude, and those within an ion's own shell, which colour many such crystals, are missing. If p, d or f levels of Os form a band edge, spin–orbit coupling mixes them, which can brighten a weak or forbidden transition, though not one that parity forbids.", "The order of its spins splits polarisations that the given structure makes alike, so the spread of the onsets is unsure, and the birefringence may owe something to that order.", "The remaining notes are on the crystal's structure and ground state.", "Without a U, the gap in r²SCAN of a compound with moments on an open d shell can be several times too narrow."]}, "run_times": {"this_property": ["HSE06 single point with band energies (18 atoms, 18 k-points, bands at 9 k-points, spin-polarised): 41 s on 16 vCPUs (AMD EPYC).", "r²SCAN single point with independent-particle optics (18 atoms, 128 k-points, 32-point k-mesh for the optics, 168 bands, k·p interpolation between the k-points, spin-polarised): 55 s on 16 vCPUs (AMD EPYC).", "r²SCAN single point with independent-particle optics (18 atoms, 128 k-points, 1 k-point for the optics, 37 empty bands, spin-polarised): 39 s on 16 vCPUs (AMD EPYC).", "Together these used 36 vCPU-minutes."]}}